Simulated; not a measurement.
{"formula": "BiCu3S3", "space_group": "P2_12_12_1", "property": "relaxed structure and ground state", "method": {"name": "vdW-DF3-opt2", "program": "VASP 6.6.1", "in_general": "The crystal is relaxed with density functional theory in VASP, a plane-wave PAW code, using vdW-DF3-opt2, a nonlocal van der Waals functional, with spin. DFT starts from a learned potential's guess (PET-MAD or PET-OMat) where that lies near the starting structure, and from the starting structure too where the guess goes far. A few collinear magnetic orders are tried wherever a moment survives, and the relaxation keeps the starting symmetry unless such an order lowers it. All this is at 0 K, for perfectly ordered crystals, without zero-point energy, spin–orbit coupling or a Hubbard U. VASP gives the energies, forces and stresses, and our own optimiser moves the atoms and the cell, with the stress corrected for the finite cutoff.", "caveats": ["Spin–orbit coupling, which is left out, may narrow or close this gap. In our tests on 266 insulators with bismuth, pooled over methods from PBE and r²SCAN to hybrids and G₀W₀, it took 0.45 eV off the gap in the median, and up to 1.7."]}, "values": {"volume_Å3_per_atom": 18.59, "density_g_per_cm3": 6.33, "formation_energy_eV_per_atom": -0.256, "band_gap_eV": 0.62, "least_direct_gap_eV": 0.86, "magnetic_order": "none"}, "structure": {"cell": {"a": 6.56, "b": 7.48, "c": 10.608}, "sites": [["Bi", "4a", 0.1199, 0.1682, 0.2606], ["Cu", "4a", 0.0184, 0.5497, 0.5453], ["Cu", "4a", 0.0381, 0.1967, 0.6011], ["Cu", "4a", 0.1163, 0.3734, 0.9196], ["S", "4a", 0.1021, 0.8077, 0.4247], ["S", "4a", 0.1164, 0.8238, 0.0698], ["S", "4a", 0.1331, 0.5497, 0.7457]], "relaxed_in": "vdW-DF3-opt2", "starting_structure": "a measured one from the Crystallography Open Database", "before_relaxation": {"space_group": "P2_12_12_1", "cell": {"a": 6.716, "b": 7.723, "c": 10.395}, "sites": [["Bi", "4a", 0.1286, 0.1972, 0.256], ["Cu", "4a", 0.0263, 0.5573, 0.5356], ["Cu", "4a", 0.0784, 0.1904, 0.6047], ["Cu", "4a", 0.1376, 0.3518, 0.9017], ["S", "4a", 0.0862, 0.8214, 0.4305], ["S", "4a", 0.0922, 0.8177, 0.0633], ["S", "4a", 0.1092, 0.5542, 0.7462]]}}, "measured": ["Measured at an unlisted temperature: a = 6.716 Å, b = 7.723 Å and c = 10.395 Å (Kocman and Nuffield, Acta Crystallographica B, 1973; COD 9007578). The relaxed volume is 3.5% smaller. In the measured cell, the relaxed fractional coordinates put every atom within 0.29 Å of its measured place. One Bi atom's 3 nearest S in the measured crystal lie at a mean of 2.59 Å, and in the relaxed one the same atoms lie at a mean of 2.66 Å. Either the calculation or the measurement may be at fault, since published coordinates are often much less sure than the cell."], "notes_on_the_results": {"notes": ["Relaxed BiCu₃S₃: space group P2_12_12_1, 28 atoms in the primitive cell, 18.59 Å³ per atom, 6.33 g/cm³", "Neighbours: Bi has 5 S (3 at 2.64 to 2.67 and 2 at 3.21 to 3.28 Å) and 1 Cu at 3.27 Å [1 more S at 3.59 Å]. Cu1 has 4 S (3 at 2.25 to 2.38 and 1 at 2.95 Å) and 3 Cu (1 at 2.60, 1 at 2.71 and 1 at 2.80 Å) [CuS₄, with angles of 88 to 130°]. Cu2 has 4 S (3 at 2.26 to 2.30 and 1 at 3.12 Å), 2 Cu at 2.63 and 2.71 Å and 1 Bi at 3.27 Å [CuS₄, with angles of 86 to 124°; 1 more S at 3.48 Å]. Cu3 has 3 S (1 at 2.24, 1 at 2.27 and 1 at 2.29 Å) and 3 Cu (1 at 2.60, 1 at 2.63 and 1 at 2.80 Å). S1 has 4 Cu (3 at 2.24 to 2.38 and 1 at 2.95 Å) and 2 Bi at 2.66 and 3.21 Å. S2 has 3 Cu (1 at 2.27, 1 at 2.29 and 1 at 2.30 Å) and 2 Bi at 2.64 and 3.28 Å. S3 has 4 Cu (3 at 2.25 to 2.27 and 1 at 3.12 Å) and 1 Bi at 2.67 Å.", "DFT ends in this structure from the starting structure. From a learned potential's guess it ends with 24 of the 28 atoms over 0.15 Å from their places here, by up to 0.40 Å for Cu, in a cell that is strained by up to 4%. That is 59 meV higher for all 28 atoms together.", "Formation energy: −0.256 eV per atom, from rhombohedral Bi (space group R-3m), fcc Cu (space group Fm-3m) and orthorhombic S₈ (space group Fddd).", "Magnetism: no moments survive from a start with parallel spins.", "Band gap (vdW-DF3-opt2): 0.62 eV, indirect, from a point near k = (0, 0.27, 0) to a point near k = (0.5, 0.13, 0.5). The least direct gap is 0.86 eV, at a point near k = (0, 0.3, 0). Spin–orbit coupling, which is left out, may narrow or close this gap. In our tests on 266 insulators with bismuth, pooled over methods from PBE and r²SCAN to hybrids and G₀W₀, it took 0.45 eV off the gap in the median, and up to 1.7. Here k is in the reciprocal axes of the conventional cell."]}, "run_times": {"this_calculation": ["The learned potential PET-MAD, first guess at the structure, which DFT may not use (28 atoms): 15 s on 4 vCPUs (Intel Xeon).", "VASP, vdW-DF3-opt2 single point, 7 runs (28 atoms): from 2.2 min (12 k-points, spin-polarised, light settings) to 5.5 min (64 k-points) on 32 vCPUs, summing to 28 min.", "The learned potential PET-OMat, finite-difference Hessian to precondition DFT's relaxation, 3 runs (28 atoms): 12 to 19 s each on 4 vCPUs (AMD EPYC), summing to 48 s.", "VASP, vdW-DF3-opt2 relaxation, 3 runs (28 atoms): from 9.5 min (24 k-points, 4 steps) to 15 min (12 k-points, 9 steps) on 32 vCPUs (AMD EPYC), summing to 36 min.", "VASP, vdW-DF3-opt2 single point with band energies (28 atoms, 36 k-points, bands at 134 k-points): 16 min on 32 vCPUs (AMD EPYC).", "Together these used 43 vCPU-hours."]}}